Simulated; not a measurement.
{"formula": "EuPd2Ge", "space_group": "Pnma", "property": "magnetic ordering temperature, exchange couplings and magnons", "method": {"name": "r²SCAN+U (U = 5.4 eV on Eu) linear response, with a classical Monte Carlo", "program": "The DFT code and UppASD 6.0.2"}, "notes": ["The spins are turned slightly, with all the electrons free to relax, and the energy is mapped on E = −Σ J e·e over pairs of unit vectors, so a positive J favours parallel spins.", "The model leaves out anisotropy, which can hold a collinear order against a small gain.", "The Curie–Weiss temperature is much rougher than an ordering temperature, and can have the wrong sign where couplings compete.", "A coupling's neighbours are the number of such pairs that an atom of its first site has, on average.", "The remaining notes are on the crystal's structure and ground state.", "r²SCAN puts Eu's filled 4f levels too high, which narrows the gap of a compound of divalent Eu or closes it, and its volume can be 5% too small. It also binds trivalent Eu too weakly, by about 0.6 eV for each Eu atom beyond its usual error, in our test against measurement.", "r²SCAN can choose the wrong magnetic order in a metal."], "caution": "Some of these results are doubtful; see the notes after them.", "values": {"neel_temperature_K": null, "mean_field_temperature_K": null, "curie_weiss_temperature_K": 7.8, "model_keeps_the_order": false, "magnon_bandwidth_meV": null, "mean_spins_with_what_they_induce_μB": {"Eu": 7.13}, "chief_couplings": [{"pair": "Eu–Eu", "distance_Å": 3.87, "neighbours": 2, "spins": "parallel", "J_meV": 1.16}, {"pair": "Eu–Eu", "distance_Å": 4.05, "neighbours": 2, "spins": "opposed", "J_meV": -0.24}, {"pair": "Eu–Eu", "distance_Å": 5.43, "neighbours": 2, "spins": "parallel", "J_meV": 0.4}, {"pair": "Eu–Eu", "distance_Å": 5.66, "neighbours": 4, "spins": "opposed", "J_meV": -0.35}, {"pair": "Eu–Eu", "distance_Å": 5.73, "neighbours": 2, "spins": "parallel", "J_meV": -0.17}, {"pair": "Eu–Eu", "distance_Å": 6.23, "neighbours": 4, "spins": "opposed", "J_meV": 0.33}, {"pair": "Eu–Eu", "distance_Å": 7.98, "neighbours": 2, "spins": "opposed", "J_meV": -0.26}]}, "structure": {"cell": {"a": 7.695, "b": 7, "c": 5.726}, "sites": [["Eu", "4c", 0.0283, 0.25, 0.1398], ["Pd", "8d", 0.169, 0.0543, 0.5945], ["Ge", "4c", 0.3728, 0.25, 0.8566]], "relaxed_in": "r²SCAN", "starting_structure": "a calculated one from the Materials Project"}, "ground_state": {"method": "r²SCAN", "program": "dft", "energy_above_hull_meV_per_atom": 0, "magnetic_order": "antiferromagnetic", "kind_of_order_is_decided_in_this_method": false}, "notes_on_the_results": {"notes": ["Europium's couplings are weak, so they can be sensitive to the PAW data, to the U, and to the orbitals on which that acts, which here are orthogonalised pseudo-atomic ones.", "In this calculation it is a metal.", "All of one atom's couplings add up to: Eu +4.02 meV. In such a sum each counts as positive where it favours this order. The model fades them out between 12 and 24 Å, and each sum is of the faded ones, though the chief couplings are given whole. In the model, parallel spins lie 1.0 meV per spin above this order, with the structure held.", "Cooled in UppASD, the model ends in a spiral or canted state, 0.09 meV per spin below this order. That gain is 4.2% of the cooled state's energy. In that state the Eu–Eu pairs at 3.87 Å that are parallel in this order have a mean cosine of +0.82, and the Eu–Eu pairs at 9.88 Å that are opposed in this order have a mean cosine of 0.00.", "In a classical Monte Carlo (UppASD) the cooled state orders at 10.0 K, against 16 K in mean field. Since that state isn't the collinear order that was calculated, neither of its temperatures is given as a value. Couplings from small turns may not hold so far from the calculated order, so they suggest only that turning some spins would lower it.", "The response is on a k-mesh of 441 points, with a smearing of 0.1 eV.", "A metal's distant couplings converge slowly. In our test on 142 metals of up to 16 atoms, by the force theorem, a k-mesh 1.5 times as fine, with the couplings faded out by 36 Å, changed the mean-field temperature by a median 1%. It changed those stiffnesses and magnon speeds that we would give as values by a median 3%, and one in ten by over 14%, and it reversed the order's stability against small turns in 9 of the metals.", "The remaining notes are on the crystal's structure and ground state.", "The magnetic order is undecided, since the lowest states are too close to rank with confidence."]}, "run_times": {"this_property": ["r²SCAN+U single point (16 atoms, 48 k-points, spin-polarised, light settings): 28 s on 4 vCPUs (AMD EPYC).", "r²SCAN+U single point with exchange couplings (16 atoms, 441 k-points, spin-polarised): 10 min on 60 vCPUs (Intel Xeon).", "UppASD, classical Heisenberg Monte Carlo temperature scan with the model's ground state (4 spins and 1,516 couplings per cell, supercells of some thousands of spins): 5.0 min on 2 vCPUs (Intel Xeon).", "Together these used 10 vCPU-hours."]}}